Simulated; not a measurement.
{"film": "amorphous InGaZnO₄ of low density (5.53 g/cm³)", "defect": "one added H", "method": "Plane-wave PAW DFT in VASP 6.6.1, with the potentials In_d, Ga_d_GW, Zn, O and H, at 450 eV, in a periodic amorphous cell of about 72 metal atoms, made self-consistent at the one k-point (¼, ¼, ¼). Each run begins with a rough one in PBEsol, which in a charged cell gives a BRMIX warning, as it starts from neutral atoms. Every run is a single point at a structure that r²SCAN relaxed in our DFT code, in a cell that a learned potential had quenched. A defect's structure is a minimum from a search about one site. It needn't be the lowest there, nor its charge the stable one. The cell has one defect for about 100 O, and a uniform background cancels any charge. Its O are matched to the perfect film's by the least movement, which also names any vacant site, and a distance from the defect is from the nearest of that site and its H. r²SCAN and LAK are meta-GGAs, and HSE06 is a screened hybrid. A quadrupole coupling, as NMR sees it, is C_Q = eQV_zz/h, where V_zz is the largest principal value in size of the electric field gradient at the nucleus, with the atoms at rest and no spin. η is that tensor's asymmetry, from 0 to 1, and near 1 the sign of C_Q means little. Q is 2.85783 for ²H, −25.58 for ¹⁷O, 772 for ¹¹⁵In, 107 for ⁷¹Ga and 122 for ⁶⁷Zn, in mb (Pyykkö, Mol. Phys. 116, 1328, 2018), the last good to 8%. The cores are frozen, so their polarisation is left out. The atoms described are any H, any hydroxyl's O, the nearest metal to any H on metal and, where electrons are trapped, the nearby metal or pair of metals whose spheres gain most s electrons in r²SCAN. Beside an H, those must also match the metals that hold the electrons in our DFT code. If that leaves no O or no metal, the most changed one is added, which is that within 4 Å whose 1s level the defect moves most, up or down. In, Ga and Zn count as bonded to O within 2.65, 2.35 and 2.5 Å, and to H within 2.45, 2.2 and 2.25, and H to O within 1.3.", "film's_making": "The film is modelled by 8 cubic, periodic and stoichiometric cells of 168 atoms, with no surface and no hydrogen of their own. A learned potential cooled each from a melt, at 10 K/ps from 1,900 to 700 K, in a swollen box that it then released, which left it less dense, with wider voids. r²SCAN relaxed the cells to zero pressure, though a cube keeps a shear stress of about 1 GPa, and aged them: it put a vacancy (neutral, and +2) or a proton at each O, or a hydride beside each metal atom, relaxed, undid that and relaxed again, and kept any form that was over 0.04 eV lower with no O–O or metal–metal bond. A wider search can still find lower ones. A sputtered or ALD film isn't made so, and its structure may differ.", "known_errors": "Against PySCF's r²SCAN with all electrons in 11 small molecules, the gradients at In, Ga and Zn were on average 10 to 12% too small with the usual potentials, and 2 to 4% with semicore ones, which free the next s and p shells. With either they were about 4% too small at O, and 3% too large at H. In four cells of amorphous InGaZnO₄, semicore potentials raised In's by 10%, Ga's by 9% and Zn's by 4%. No value here is corrected for that. In five defects' cells with the usual potentials, a cutoff of 600 eV or four k-points moved an element's in r²SCAN by under 1% on average. No larger cell was tried, and no second code has repeated a film.", "lab_check": "Against seven measured couplings of Zn, Ga and O in crystalline oxides and hydroxides, r²SCAN's median miss was 20%, which misses our bar of 15%, LAK's 20% and HSE06's 18%. r²SCAN's were 20 to 26% too small at three Ga, 43% at the one Zn, and up to 17% too large at three O. With semicore potentials, which we tried afterwards, its median miss was 18%. We found none at In or H, or in a film.", "series": "Quadrupole couplings: added H atoms in amorphous InGaZnO₄ of low density (5.53 g/cm³)", "cell": {"name": "cell 7, site 147", "atoms_with_no_defect": "In24 Ga24 Zn24 O96", "side_Å": 13.14, "film's_density_g/cm³": 5.53}, "charge": "+1", "hydrogen_is": "a hydroxyl", "atoms_within_4_Å_of_the_defect_or_described_below,_by_their_numbers_in_this_cell,_xyz_in_Å": "H 168: 0.00 0.00 0.00; O 89: -0.17 -0.11 -0.95; Zn 51: -2.02 0.34 -1.47; O 147: -0.82 -0.35 2.54; O 93: 2.24 1.38 -0.72; Ga 25: 1.59 0.46 -2.17; In 19: 0.17 -2.21 -1.69; O 81: 2.15 -1.61 -1.07; Zn 49: 1.42 2.45 0.62; O 123: -1.51 -2.53 -0.14; Zn 68: -1.66 -1.79 1.67; Zn 64: 1.14 -0.23 2.86; O 94: 1.35 1.65 2.44; O 127: 0.12 3.17 -0.68; Ga 36: 2.15 -2.59 0.53; O 160: 2.03 -1.79 2.09; O 143: 0.74 -0.75 -3.34; O 142: -2.96 1.85 -0.62; O 162: -1.36 1.68 -2.90; O 79: -1.30 2.98 2.04; Ga 43: -0.03 2.99 -2.49; O 124: 0.82 -3.82 -0.14; O 85: -3.05 -1.06 -2.25; In 10: -1.78 3.52 0.09", "nuclei": [{"nucleus": "²H of atom 168", "is": "a hydroxyl's H", "neighbours_(and_how_many_O_each_metal_has)": "nearest O at 0.968 and 2.69 Å; its O has Zn at 1.97 Å (4 O), Ga at 2.21 Å (5 O), In at 2.25 Å (6 O)", "C_Q_MHz": {"r²SCAN": 0.297, "LAK": 0.298, "HSE06": 0.298}, "η": {"r²SCAN": 0.01, "LAK": 0.01, "HSE06": 0.01}}, {"nucleus": "¹⁷O of atom 89", "is": "a hydroxyl's O", "neighbours_(and_how_many_O_each_metal_has)": "Zn at 1.97 Å (4 O), Ga at 2.21 Å (5 O), In at 2.25 Å (6 O); H at 0.968 Å", "from_the_defect_Å": 0.97, "in_the_perfect_film": "Zn at 1.90 Å (4 O), Ga at 1.96 Å (6 O), In at 2.09 Å (6 O)", "moved_from_there_Å": 0.15, "in_the_perfect_film_in_r²SCAN": {"C_Q_MHz": 3.98, "η": 0.33}, "C_Q_MHz": {"r²SCAN": -6.7, "LAK": -6.96, "HSE06": -6.7}, "η": {"r²SCAN": 0.29, "LAK": 0.27, "HSE06": 0.29}}, {"nucleus": "⁶⁷Zn of atom 51", "is": "the most changed metal within 4 Å", "neighbours": "O at 1.91, 1.97, 1.97 and 2.07 Å; nearest metal In at 2.93 Å", "from_the_defect_Å": 2.52, "in_the_perfect_film": "O at 1.90, 1.97, 2.00 and 2.10 Å; nearest metal In at 2.99 Å", "moved_from_there_Å": 0.16, "in_the_perfect_film_in_r²SCAN": {"C_Q_MHz": 24.7, "η": 0.65}, "C_Q_MHz": {"r²SCAN": 22.2, "LAK": 22.6, "HSE06": 22.7}, "η": {"r²SCAN": 0.42, "LAK": 0.43, "HSE06": 0.45}}], "other_atoms_within_4_Å": {"columns": "the atom (and its neighbours), its distance from the defect in Å, C_Q in MHz in the perfect film in r²SCAN, the same here in r²SCAN, LAK and HSE06, and η here in r²SCAN", "rows": ["O 147 (GaZn2) 2.69 5.61 5.16 4.77 5.32 0.20", "O 93 (Ga2Zn) 2.72 5.30 5.55 5.18 5.73 0.25", "Ga 25 (5 O, was 6 O) 2.73 30.0 -33.7 -34.1 -35.1 0.07", "In 19 (6 O) 2.79 -281 -239 -236 -253 0.72", "O 81 (InGa2, was InGa3) 2.89 3.85 4.10 3.86 4.24 0.59", "Zn 49 (4 O) 2.90 30.4 31.0 31.6 31.3 0.49", "O 123 (In3Zn) 2.95 -2.65 -2.72 -2.57 -2.80 0.67", "Zn 68 (4 O) 2.96 -31.5 -24.2 -24.5 -25.5 0.31", "Zn 64 (4 O) 3.09 19.1 18.5 18.8 18.8 0.91", "O 94 (InGaZn2) 3.24 2.87 3.05 2.86 3.13 0.72", "O 127 (InGaZn) 3.25 -4.48 -4.48 -4.28 4.72 1.00", "Ga 36 (4 O) 3.41 -27.1 -27.9 -27.9 -29.4 0.31", "O 160 (GaZn2) 3.41 5.07 5.16 4.71 5.34 0.92", "O 143 (In2GaZn) 3.50 1.27 1.16 1.12 1.28 0.74", "O 142 (In2Zn2) 3.55 1.27 1.25 1.16 -1.26 0.89", "O 162 (In2GaZn) 3.62 3.54 3.44 3.33 3.58 0.46", "O 79 (InGa2) 3.84 5.37 5.40 5.01 5.62 0.20", "Ga 43 (4 O) 3.89 -18.4 -18.2 -18.4 -19.0 0.88", "O 124 (In3Ga) 3.91 -1.82 -1.72 -1.63 -1.77 0.50", "O 85 (In2Zn) 3.94 4.98 5.02 4.59 5.30 0.40", "In 10 (5 O) 3.95 287 303 300 319 0.52"]}, "run_times": ["r²SCAN ground state, with core levels and field gradients, in VASP, 2 runs (168 to 169 atoms): 681 to 742 s each on 16 vCPUs (Intel Xeon).", "LAK ground state, with core levels and field gradients, in VASP (169 atoms): 1,547 s on 16 vCPUs (Intel Xeon).", "HSE06 ground state, with core levels and field gradients, in VASP (169 atoms): 3,884 s on 16 vCPUs (AMD EPYC)."]}